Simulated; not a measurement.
{"film": "hydrogenated amorphous carbon (a-C:H) with 36% H", "guest": "Fe", "method": "Plane-wave PAW DFT in our DFT code, at Γ, in fixed periodic cells with one added atom of the guest. Many starts were proposed by a learned potential, and r²SCAN found every structure here, with a cutoff of 330 eV, coarse grids and a held total spin. Energies are single points at those structures, with a free spin and the program's search for lower electronic states, in r²SCAN, r²SCAN+rVV10 and PBEsol at 570 eV, and in HSE06 and DD-PBE0 at 510 eV. (The cutoffs are smooth, and the program's warnings quote their upper ends, 10% higher.) Another method may prefer another site, spin or path than r²SCAN's. DD-PBE0 is PBE0 with 1/ε∞ of exact exchange, here 0.27. A full shell with a wide gap was tested for a magnetic state only in r²SCAN. There is no spin–orbit coupling, and no thermal or zero-point term. A cell's highest filled and lowest empty Kohn–Sham levels are given where they lie at the guest, shifted for its images, which can put them outside the gap.", "cells": "The film is modelled by 5 periodic cells, with no surface, which were chosen from 12 for a low energy and a wide gap. Each was built from chosen groups, with no dangling bond, by Wooten, Winer and Weaire's bond switching on our own rough springs, at a chosen 1.75 g/cm³, so its chemistry is assumed, and a deposited film has more defects. The learned potential PET-MAD-S 1.6 then relaxed each, with or without a brief anneal, and kept whichever of 20 or more local disturbances lowered it, and r²SCAN+rVV10 relaxed it to zero stress. This record uses 2 of them.", "check_against_measurements": "We found no measured energy of solution or charge level to check these against. Ten ions' bonds in silica, two silicate glasses and As₂Se₃ were a mean of 3.7% from those in X-ray absorption, and mostly too long, which missed our mark of 3%. The measured ions have compensating charges nearby, which these lack, and six are in a glass of another composition.", "known_errors": "Cells scatter by a median 0.14 eV, and in 10 trials another seed's first search moved the stablest energy by a mean of 0.15 eV (each about 6% of a typical one), and at worst by 0.65 eV. In cells four times as large, 9 energies at charge +1 moved by a mean of 0.02 eV (about 1%), 16 at +2 by 0.10 eV (2%), and 10 at higher charges by 0.25 eV (5%), and at worst by 0.53 eV. About a tenth of charged sites have a potential that is centred away from the guest, and can be further off. VASP's r²SCAN, at the same structures, differed from 21 energies of solution by a mean of 0.04 eV (1.5%). A search twice as hard found a site over 0.1 eV lower for 16 of 81 charges, and ended that much higher for 3. Real films have rarer and deeper sites, and other defects, than a few small cells do, and their density may differ.", "film_alone": {"atoms_in_a_cell": {"C": 96, "H": 54}, "density_g_per_cm3": 1.75, "r²SCAN_permittivity_at_Γ_as_a_median_of_three_cells": {"static": 3.82, "optical": 3.73}, "gap_at_Γ_eV": {"r²SCAN": 2.42, "r²SCAN+rVV10": 2.41, "PBEsol": 2.22, "HSE06": 3.15, "DD-PBE0": 4.03}}, "definitions": "An energy of solution is that of moving one atom from its own crystal (ferromagnetic bcc Fe, relaxed in each semilocal method on a dense mesh), or from the vacuum, to the lowest site found in a cell. Any electrons go to or from the middle of that method's gap. A real contact sets another Fermi level, and each eV higher adds the charge × 1 eV, so a negative energy needn't mean that the metal dissolves. A charge is the whole cell's, and needn't be the guest's oxidation state. Its images are corrected by Kumagai and Oba's scheme. Charges from −1 to +2 were tried. A learned potential relaxed over 100 starts in a cell, in its voids and its bonds, and at each charge r²SCAN relaxed the lowest few and some others. In cell 1 r²SCAN also started from low sites found there for Pt. The guest replaces no atom, so a slow reaction with the film could end lower. A charge has values only if r²SCAN leaves no loose electron, hole or spin in the film in at least half of the cells, though the film's own bonds may take up or give a pair of electrons. A level under 0 or over the gap lies in a band. Two of the film's atoms count as bonded up to 0.33 Å over their covalent radii's sum, unless both are Si, Ge, B or P and they share two or more N, O or C neighbours. A bond is listed as broken or made only if their distance also changes by over 0.5 Å, and a metal's contacts with metals, Si or Ge aren't listed.", "stablest_charge_at_mid-gap": {"r²SCAN": "0", "r²SCAN+rVV10": "0", "PBEsol": "0", "HSE06": "0", "DD-PBE0": "0"}, "its_mean_energy_of_solution_eV": {"from_its_crystal": {"r²SCAN": 1.63, "PBEsol": 1.63}, "from_the_free_atom": {"r²SCAN": -2.99, "r²SCAN+rVV10": -3.3, "PBEsol": -4.03, "HSE06": -1.78, "DD-PBE0": -1.68}}, "references'_moments_μB": {"the_free_atom": 4.0, "an_atom_of_its_crystal": {"r²SCAN": 2.6, "r²SCAN+rVV10": 2.6, "PBEsol": 2.1}}, "mean_charge_levels_over_the_valence_edge_eV": {"r²SCAN": {"+1/0": 0.34}, "r²SCAN+rVV10": {"+1/0": 0.35, "0/−1": 2.58}, "PBEsol": {"+1/0": 0.19, "0/−1": 2.5}, "HSE06": {"+1/0": 0.96, "0/−1": 3.05}, "DD-PBE0": {"+1/0": 1.44, "0/−1": 3.48}}, "methods_agree_on": {"the_stablest_charge": true, "the_sign_from_its_crystal": true, "the_sign_from_the_free_atom": true}, "by_charge": {"−1": {"mean_from_its_crystal_eV": {"r²SCAN+rVV10": 2.96, "PBEsol": 3.02}, "mean_from_the_free_atom_eV": {"r²SCAN+rVV10": -1.92, "PBEsol": -2.63, "HSE06": -0.31, "DD-PBE0": -0.21}, "r²SCAN_lowest_sites": {"cell 1": {"charge_correction_in_that_eV": 0.47, "film's_bonds_changed": {"broken": {"C–H": 1}}, "neighbours_Å": "H 1.64, C 2.02, C 2.07, C 2.11, C 2.17", "guest's_Bader_charge_e": 0.88, "cell's_moment_μB": 3.0, "guest's_Hirshfeld_moment_μB": 2.87, "highest_filled_level": {"over_the_film's_valence_edge_eV": 2.33, "share_on_the_guest": 0.61}}, "cell 2": {"from_its_crystal_eV": 2.52, "charge_correction_in_that_eV": 0.42, "film's_bonds_changed": "none", "neighbours_Å": "C 1.93, C 2.04, C 2.05, C 2.05, C 2.16, H 2.20, C 2.22", "guest's_Bader_charge_e": 0.73, "cell's_moment_μB": 1.0, "guest's_Hirshfeld_moment_μB": 1.7, "highest_filled_level": {"over_the_film's_valence_edge_eV": 2.27, "share_on_the_guest": 0.74}}}}, "0": {"mean_from_its_crystal_eV": {"r²SCAN": 1.63, "PBEsol": 1.63}, "mean_from_the_free_atom_eV": {"r²SCAN": -2.99, "r²SCAN+rVV10": -3.3, "PBEsol": -4.03, "HSE06": -1.78, "DD-PBE0": -1.68}, "r²SCAN_lowest_sites": {"cell 1": {"from_its_crystal_eV": 1.76, "film's_bonds_changed": {"broken": {"C–C": 1}}, "guest's_Bader_charge_e": 0.9, "cell's_moment_μB": 2.0, "guest's_Hirshfeld_moment_μB": 2.24, "highest_filled_level": {"over_the_film's_valence_edge_eV": 0.53, "share_on_the_guest": 0.65}, "lowest_empty_level": {"over_the_film's_valence_edge_eV": 2.06, "share_on_the_guest": 0.28}, "atoms_within_3.6_Å_of_the_guest_xyz": "C 1.52 1.31 0.32; C 1.54 0.30 1.32; C -0.73 0.97 -1.66; C 0.34 0.20 2.04; C -0.87 -1.55 1.25; H 1.82 -1.04 -0.70; C -0.22 -2.29 0.29; H 0.85 2.12 0.59; H -1.78 0.65 -1.63; H -0.26 1.05 2.38; H -0.29 0.55 -2.57; H -2.52 0.76 0.62; C 0.05 -1.22 2.45; C 2.23 -1.73 0.05; H -0.72 -2.68 -0.59; C -2.26 -1.21 1.44; C 2.38 -0.96 1.45; C 1.17 -2.67 0.69; C -0.62 2.46 -1.66; C -2.88 -0.04 1.25; H 2.36 1.32 -1.66; C 1.36 -1.99 2.09; C 2.57 1.76 -0.68; H -2.16 2.83 -0.28"}, "cell 2": {"from_its_crystal_eV": 1.5, "film's_bonds_changed": "none", "neighbours_Å": "C 1.97, C 2.01, C 2.06, C 2.14, H 2.19, C 2.20, H 2.22", "guest's_Bader_charge_e": 0.89, "cell's_moment_μB": 2.0, "guest's_Hirshfeld_moment_μB": 2.3, "highest_filled_level": {"over_the_film's_valence_edge_eV": 0.72, "share_on_the_guest": 0.56}}}}, "+1": {"mean_from_its_crystal_eV": {"r²SCAN": 2.5, "r²SCAN+rVV10": 2.43, "PBEsol": 2.54}, "mean_from_the_free_atom_eV": {"r²SCAN": -2.13, "r²SCAN+rVV10": -2.45, "PBEsol": -3.11, "HSE06": -1.17, "DD-PBE0": -1.1}, "r²SCAN_lowest_sites": {"cell 1": {"from_its_crystal_eV": 2.79, "charge_correction_in_that_eV": 0.48, "film's_bonds_changed": "none", "neighbours_Å": "C 1.94, C 2.00, C 2.02, C 2.02, C 2.11, C 2.11", "guest's_Bader_charge_e": 1.03, "cell's_moment_μB": 3.0, "guest's_Hirshfeld_moment_μB": 2.79, "lowest_empty_level": {"over_the_film's_valence_edge_eV": 0.18, "share_on_the_guest": 0.8}, "atoms_within_3.6_Å_of_the_guest_xyz": "C -1.13 -1.09 -1.13; C 1.31 1.07 1.08; C 0.09 -0.91 -1.80; C 0.64 0.09 1.92; C 0.98 -1.20 1.44; C 0.48 2.01 0.46; H -2.01 -0.50 -1.36; H -0.26 1.05 -2.33; C 2.27 -1.13 0.63; C 2.57 0.45 0.53; C -0.48 0.54 2.71; C 1.00 -2.14 -1.57; C -1.32 -2.49 -0.60; C 0.07 0.18 -2.90; H 0.31 2.38 -1.65; C -0.61 2.61 1.31; C 0.86 2.77 -0.80; C 2.74 1.04 -0.86; C 2.36 -1.93 -0.74; H -1.66 2.67 -0.62; C -1.61 -2.68 0.89; C -0.96 1.79 2.54; C 0.64 -2.47 2.10; C 0.02 -3.20 -0.91; C -1.85 2.83 0.44; H -3.41 -0.76 0.51; C 3.02 0.22 -1.89"}, "cell 2": {"charge_correction_in_that_eV": 0.47, "film's_bonds_changed": "none", "neighbours_Å": "C 2.00, C 2.06, C 2.09, C 2.16, H 2.20, C 2.27", "guest's_Bader_charge_e": 1.0, "cell's_moment_μB": 3.0, "guest's_Hirshfeld_moment_μB": 2.81, "lowest_empty_level": {"over_the_film's_valence_edge_eV": -0.06, "share_on_the_guest": 0.47}}}}}, "charges_with_no_value": {"+2": "In r²SCAN a hole lies in the film, or in a new bond between its anions, in most or all of the cells."}, "doubts": ["Some of these results are doubtful; see the notes after them."], "notes_on_the_results": {"doubts": ["At charge −1 in cell 1, the film ends 1.11 eV lower in r²SCAN once the guest is taken out again, and that gain isn't counted.", "At charge −1, the cells' sites rank quite differently in PBEsol than in r²SCAN, so the mean there is probably too high, and its levels unsure."]}, "run_times": ["the guest's starting places, by geometry alone, 2 runs: 17 to 25 s each on 4 vCPUs (AMD EPYC 9755).", "relaxations with a learned potential, and not DFT, 16 runs (151 atoms): 6 to 27 s each on one shared H100.", "relaxations at each charge, in r²SCAN at the searches' cutoff, in our DFT code, 2 runs (151 atoms): 283 to 312 s each on one H100.", "relaxations at each charge, in r²SCAN at the searches' cutoff, in our DFT code, 3 runs (151 atoms): 238 to 413 s each on 4 vCPUs (AMD EPYC 9755).", "single points in r²SCAN, then r²SCAN+rVV10, then PBEsol, with the search for lower states, in our DFT code, 8 runs (150 to 151 atoms): 64 to 274 s each on 8 vCPUs (AMD EPYC, AMD EPYC 9755).", "single points in HSE06, then DD-PBE0, with the search for lower states, in our DFT code, 2 runs (150 atoms): 14 s each on one H200.", "relaxations of the film with the guest taken out, in r²SCAN at the searches' cutoff, in our DFT code, 2 runs (150 atoms): 122 to 163 s each on 4 vCPUs (AMD EPYC 9755).", "single points in r²SCAN, with the search for lower states, in our DFT code (150 atoms): 49 s on 8 vCPUs (AMD EPYC 9755).", "single points in HSE06, then DD-PBE0, with the search for lower states, in our DFT code, 6 runs (151 atoms): 25 to 39 s each on one H100.", "the free atom in r²SCAN, in our DFT code (1 atoms): 56 s on 8 vCPUs (AMD EPYC).", "the free atom in r²SCAN+rVV10, in our DFT code (1 atoms): 90 s on 8 vCPUs (AMD EPYC).", "the free atom in PBEsol, in our DFT code (1 atoms): 75 s on 8 vCPUs (AMD EPYC).", "the free atom in HSE06, in our DFT code (1 atoms): 60 s on 8 vCPUs (AMD EPYC).", "the free atom in DD-PBE0, in our DFT code (1 atoms): 110 s on 8 vCPUs (AMD EPYC 9755).", "the guest's own crystal, relaxed in r²SCAN, in our DFT code (1 atoms): 8 s on 8 vCPUs (AMD EPYC).", "the guest's own crystal, relaxed in r²SCAN+rVV10, in our DFT code (1 atoms): 10 s on 8 vCPUs (AMD EPYC).", "the guest's own crystal, relaxed in PBEsol, in our DFT code (1 atoms): 7 s on 8 vCPUs (AMD EPYC)."]}